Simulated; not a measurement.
{"formula": "Ni8B2As", "space_group": "C2/m", "property": "relaxed structure and formation energy", "method": {"name": "r²SCAN", "program": "dft", "known_error": "On alloys and other crystals with few anions or none in our tests, it missed measured formation enthalpies by 0.05 eV per atom and volumes by 1.5% on average. Its competing phases and elements may have used any of our builds. Put on one zero, their energies agreed within 0.13 meV per atom in nine of ten, but about one magnetic run in fifty ended in another state."}, "notes": ["A learned potential took the relaxation's first steps, and DFT finished it. No distortion of lower symmetry was looked for, except any that an order of spins or orbitals brings, so the crystal may be unstable against one.", "The hull is built from a list of measured and predicted phases of these elements, in the same method. Most of those were relaxed by a learned potential and then loosely by DFT, which in a few left the potential's cell as it was.", "In our tests the cohesive energies of 22 transition metals missed by 0.4 eV per atom on average, and a compound carries its elements' errors in proportion.", "The states at the Fermi level are averaged over about 0.1 eV.", "A label such as Ni1 counts that element's sites, in the structure's order.", "Our list of phases has no other structure of this formula, so none was compared."], "values": {"formation_energy_eV_per_atom": -0.171, "energy_above_hull_meV_per_atom": 73, "cohesive_energy_eV_per_atom": 4.94, "band_gap_eV": 0.0, "states_at_fermi_level_per_eV_per_atom": 0.61, "unenhanced_sommerfeld_coefficient_mJ_per_K2_per_mol_of_atoms": 1.43, "density_g_per_cm3": 8.56, "volume_Å3_per_atom": 9.99, "magnetic_order": "none", "dimensions_of_bonding": 3, "is_polar": false, "nearest_neighbours_Å": {"Ni–B": 2.04, "Ni–As": 2.31}, "neighbours": {"Ni1": "2 B at 2.17 Å (102° apart), 9 Ni at 2.42 to 2.59 Å and 1 As at 2.43 Å", "Ni2": "3 B (1 at 2.04 and 2 at 2.24 Å), 1 As at 2.40 Å and 8 Ni at 2.42 to 2.50 Å [NiB₃As tetrahedron, angles 98 to 118°]", "Ni3": "3 B (1 at 2.04 and 2 at 2.20 Å) and 8 Ni at 2.44 to 2.51 Å", "Ni4": "1 B at 2.05 Å, 2 As at 2.31 Å and 7 Ni at 2.45 to 2.51 Å", "B": "9 Ni at 2.04 to 2.24 Å", "As": "8 Ni (4 at 2.31, 2 at 2.40 and 2 at 2.43 Å) [distorted AsNi₈ cube]"}, "lowest_mixture_of_other_formulas": [{"formula": "Ni3B", "space_group": "Pnma", "share_of_atoms": 0.646, "formation_energy_eV_per_atom": -0.241, "structure_is_from": "the Materials Project"}, {"formula": "Ni6BAs2", "space_group": "P-62m", "share_of_atoms": 0.182, "formation_energy_eV_per_atom": -0.272, "structure_is_from": "OQMD"}, {"formula": "Ni12As5", "space_group": "I4/m", "share_of_atoms": 0.172, "formation_energy_eV_per_atom": -0.224, "structure_is_by_analogy": true}], "energy_above_that_mixture_meV_per_atom": 73}, "structure": {"cell": {"a": 12.976, "b": 3.386, "c": 5.302, "beta": 109.43}, "sites": [["Ni", "4i", 0.0967, 0, 0.4783], ["Ni", "4i", 0.1793, 0, 0.9603], ["Ni", "4i", 0.2954, 0, 0.6767], ["Ni", "4i", 0.4594, 0, 0.2492], ["B", "4i", 0.3101, 0, 0.3052], ["As", "2a", 0, 0, 0]], "relaxed_in": "r²SCAN", "before_relaxation": {"source": "a calculated one from the Alexandria database", "space_group": "C2/m", "cell": {"a": 13.123, "b": 3.419, "c": 5.365, "beta": 109.75}, "sites": [["Ni", "4i", 0.097, 0, 0.4782], ["Ni", "4i", 0.1798, 0, 0.9606], ["Ni", "4i", 0.2964, 0, 0.6782], ["Ni", "4i", 0.4585, 0, 0.249], ["B", "4i", 0.3102, 0, 0.3064], ["As", "2a", 0, 0, 0]]}}, "notes_on_the_results": {"notes": ["The formation energy is relative to ferromagnetic fcc Ni, α-rhombohedral B and black As (not its usual form).", "No lower state came from starting with parallel or opposed spins."]}, "run_times": {"relaxation_and_ground_state": ["The learned potential PET-OMat, first guess at the structure, which DFT may not use (11 atoms): 8 s on 4 vCPUs (Intel Xeon).", "r²SCAN single point, 2 runs (11 atoms): 7 s (96 k-points, spin-polarised) and 12 s (336 k-points, light settings) on 4 vCPUs (AMD EPYC).", "r²SCAN single point, 12 runs (11 atoms): from 5 s to 30 s (both of those: 336 k-points, spin-polarised, light settings) on 16 vCPUs, summing to 2.9 min.", "r²SCAN relaxation (11 atoms, 405 k-points, 8 steps): 23 s on 16 vCPUs (Intel Xeon).", "r²SCAN single point with band energies (11 atoms, 450 k-points, bands at 516 k-points): 29 s on 16 vCPUs (Intel Xeon).", "Together these used 63 vCPU-minutes."]}}